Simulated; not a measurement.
{"material": "amorphous SiO₂/largely crystalline HfO₂ with an oxide layer of 75% Ca and 25% Sc", "family": "dipole layers between amorphous silica and largely crystalline hafnia", "design": {"dopant": "Ca", "codopant": "Sc", "share": 25}, "added_cations_1e14_per_cm2": {"Ca": 5.44, "Sc": 1.81}, "method": "Learned potentials made this structure. NEP89 quenched the two films, and PET-MAD relaxed them, and then, with every mass set to 25 u, melted the middle of the stack at 5000 K, held it at 3200 K for 4.5 ps, cooled it to 1400 K in 9 ps and then to 100 K, and relaxed it. r²SCAN at 500 eV (PAW, Γ point, dipole correction) then relaxed it for up to 12 steps, towards 0.12 eV/Å. Atoms tagged 0 stayed where the potentials put them, and those tagged 2 moved as one body. The undoped stacks' and crystalline oxides' values were calculated beforehand in the DFT code, with the same PAW files. A threshold shift is the vacuum step of a blank, which is the same stack with a layer of HfO₂, less this stack's.", "check_against_measurements": "This method missed its check: for six elements, differences between mean shifts were 0.32 V off, where 0.25 was allowed and predicting no change gives 0.44. That supports a large change's direction, and not its size. The other quantities are unchecked. No measured shift was compared for Ca. Measured with Sc alone, in other stacks: −0.05 V for a whole film of its oxide, with fixed charge taken out (Adachi et al., ECS Transactions 11(4), 157, 2007).", "limits": "There is no silicon channel, gate metal or fixed charge, and the layer was put at the interface by hand. The potentials have no explicit long-range electrostatics. PET-MAD's energies favour large dipoles more than r²SCAN's do, so it probably exaggerates differences between layers. The slab's free faces can set its gap. The melt's height is fixed by an assumed volume for each oxide, which the added thickness mostly repeats.", "note": "This is one small glass. Its step scatters from glass to glass by 0.6 to 1.2 V, depending on the layer, so only the mean of many is a prediction. A state's shares are as the DFT code divides it among the atoms, and another division would give other shares.", "zero_of_the_shifts": "The blank only adds HfO₂ to HfO₂, which should shift nothing, yet its vacuum step lies 0.26 ± 0.05 V from that of the stack with no layer, for an unknown cause. So the zero of these shifts is unsure by about that much, and those from the blank were mostly more negative than the measured ones.", "threshold_shift_of_all_cells_V": {"mean": -0.64, "standard_error": 0.078, "cells": 128, "mean_from_the_stack_with_no_layer": -0.376}, "r2SCAN": {"vacuum_step_hafnia_less_silica_eV": -0.918, "slab_gap_eV": 3.806, "highest_filled_state_shares": {"Si": 0.0, "O": 0.95, "Hf": 0.05, "Ca": 0.0, "Sc": 0.0}, "lowest_empty_state_shares": {"Si": 0.01, "O": 0.42, "Hf": 0.56, "Ca": 0.01, "Sc": 0.01}, "threshold_shift_V": -1.224, "largest_force_left_eV_per_angstrom": 0.514, "dopants": {"Ca": {"effective_coordination_number": 4.84, "oxygen_bond_angstrom": 2.324, "share_of_its_oxygens_on_Si": 0.69, "share_of_its_oxygens_on_Hf": 0.58}, "Sc": {"effective_coordination_number": 4.78, "oxygen_bond_angstrom": 2.029, "share_of_its_oxygens_on_Si": 0.7, "share_of_its_oxygens_on_Hf": 0.4}}, "Si_O_Si_bridges": 35, "oxygens_on_one_Si": 26, "O_O_bonds": 0}, "structure_from_the_learned_potentials": {"cell_angstrom": [10.5, 10.5, 28.0], "elements": "Si Si O O O Si O Si Si O O Si O O Si O O O O O O Si O O Si Si Si Si O O O Si O O O O Si O Si O O O O O Si O O O Si O O Si O Si O O Si O O O Si O Si O O O O O Si O Si O Hf O Hf O O O O O O O O O Hf Hf Hf Hf O O O O O O O Hf Hf Hf O O O O O Hf Hf O O O O Hf O Hf O O O Hf O Hf Hf O Hf O O Hf O O O O Hf Hf Hf O Hf O O O O O Hf O Hf O O O Ca O Ca O Sc O Ca O Ca O O Ca O Ca O Sc O", "tags": "11010011101110000100101101000010011000100000001101111100010111110011101111111111112121212122211211222122222122221212212212121221212111212111122211111111111111111", "positions_angstrom": [[7.436, 1.148, 15.628], [5.726, 7.506, 9.352], [6.332, 1.3, 5.016], [2.039, 5.167, 9.635], [5.314, 8.679, 8.224], [4.929, 1.329, 5.87], [10.166, 3.998, 16.378], [7.352, 2.788, 9.783], [9.428, 7.91, 14.232], [9.841, 3.925, 6.744], [4.485, 4.152, 11.055], [3.795, 6.611, 14.193], [0.723, 3.514, 11.33], [1.359, 10.039, 5.263], [8.41, 9.022, 7.21], [3.289, 8.158, 5.443], [5.456, 6.79, 6.24], [7.401, 3.032, 11.403], [3.045, 9.826, 7.456], [9.927, 9.384, 6.781], [5.353, 3.814, 13.556], [8.284, 3.799, 7.205], [2.837, 2.591, 9.969], [10.182, 10.226, 10.198], [10.483, 0.13, 5.908], [4.981, 4.882, 12.388], [7.74, 1.018, 5.791], [6.879, 6.454, 6.934], [4.402, 2.863, 5.95], [0.426, 1.409, 6.778], [8.105, 1.382, 9.436], [3.821, 6.833, 6.222], [3.861, 0.31, 5.18], [7.009, 1.119, 17.196], [4.912, 7.75, 14.148], [8.003, 7.577, 6.605], [0.567, 2.962, 7.17], [3.082, 6.84, 7.701], [1.552, 3.631, 9.898], [7.867, 2.301, 6.777], [8.279, 9.181, 8.802], [9.19, 0.723, 5.037], [6.716, 6.516, 8.553], [3.444, 5.372, 5.596], [4.472, 10.071, 8.229], [1.948, 3.514, 6.595], [9.525, 8.278, 19.378], [4.18, 10.398, 9.773], [2.856, 9.693, 5.826], [4.169, 2.277, 16.23], [5.731, 2.593, 9.465], [3.373, 5.78, 8.881], [6.554, 7.863, 10.653], [3.113, 1.008, 16.416], [8.104, 3.951, 8.797], [0.556, 2.949, 8.788], [3.469, 4.04, 6.546], [2.605, 10.112, 11.92], [7.447, 10.14, 6.572], [3.788, 5.883, 12.742], [4.434, 2.669, 10.452], [5.213, 9.654, 12.213], [10.396, 4.097, 12.663], [0.945, 1.118, 13.769], [3.98, 4.497, 8.051], [5.157, 0.792, 7.404], [4.397, 6.624, 9.811], [4.557, 1.536, 11.625], [4.069, 10.428, 11.415], [7.414, 4.981, 6.509], [8.615, 10.417, 9.947], [7.928, 10.034, 11.358], [7.696, 7.703, 18.801], [7.852, 7.932, 13.772], [7.832, 2.335, 18.621], [9.412, 2.971, 13.414], [9.591, 0.983, 18.448], [2.033, 4.584, 16.679], [0.956, 4.304, 13.89], [1.492, 1.55, 16.674], [6.162, 2.889, 19.422], [9.625, 6.465, 15.139], [2.482, 9.81, 22.975], [2.045, 5.704, 18.965], [2.479, 3.126, 21.45], [7.579, 4.146, 13.182], [5.979, 8.375, 21.455], [0.803, 7.505, 18.678], [4.23, 6.972, 20.969], [5.987, 8.629, 19.352], [9.481, 9.807, 22.98], [7.729, 9.494, 21.162], [2.479, 1.75, 22.922], [1.61, 7.134, 16.855], [3.427, 0.479, 18.037], [4.232, 0.461, 22.547], [4.172, 9.154, 18.657], [5.541, 3.858, 15.778], [2.48, 7.001, 22.925], [0.73, 9.494, 21.159], [0.733, 6.973, 20.968], [7.16, 6.452, 17.434], [0.73, 4.244, 21.157], [5.98, 3.127, 21.45], [7.731, 0.46, 22.548], [2.478, 4.559, 22.976], [7.728, 6.974, 20.969], [10.01, 9.018, 15.261], [4.229, 1.723, 20.966], [7.73, 5.71, 22.548], [0.732, 1.722, 20.964], [9.48, 3.126, 21.449], [7.926, 8.971, 17.323], [5.981, 4.555, 22.979], [9.532, 3.401, 19.246], [4.23, 5.71, 22.55], [7.731, 1.722, 20.965], [3.432, 5.961, 17.447], [0.731, 5.71, 22.547], [9.48, 6.997, 22.922], [8.475, 5.24, 16.582], [4.23, 4.244, 21.161], [2.571, 8.362, 19.381], [9.48, 8.376, 21.454], [0.799, 9.587, 18.015], [4.233, 9.497, 21.158], [9.48, 1.746, 22.918], [6.974, 2.451, 14.729], [2.481, 8.377, 21.452], [0.969, 0.932, 18.842], [0.731, 0.461, 22.546], [9.252, 5.187, 12.338], [0.698, 4.29, 18.332], [4.184, 5.546, 15.382], [5.979, 9.804, 22.984], [4.388, 7.807, 17.29], [9.481, 4.557, 22.977], [1.968, 2.816, 19.118], [0.182, 2.274, 15.058], [9.924, 5.983, 18.082], [1.038, 5.787, 15.401], [5.981, 1.744, 22.917], [7.731, 4.244, 21.16], [5.977, 6.996, 22.925], [1.732, 9.405, 14.041], [7.373, 3.674, 17.131], [6.338, 8.391, 15.779], [9.119, 1.183, 15.699], [9.553, 9.949, 16.964], [2.253, 7.043, 14.364], [6.681, 0.83, 12.716], [4.795, 4.56, 17.575], [4.199, 2.65, 18.635], [10.372, 8.001, 12.937], [7.216, 5.062, 14.974], [0.925, 0.949, 11.499], [6.899, 10.384, 14.817], [9.148, 7.962, 11.134], [3.221, 10.295, 15.442], [6.212, 7.931, 12.585], [6.407, 5.678, 12.288]]}, "structure_after_r2SCAN": {"cell_angstrom": [10.5, 10.5, 28.0], "elements": "Si Si O O O Si O Si Si O O Si O O Si O O O O O O Si O O Si Si Si Si O O O Si O O O O Si O Si O O O O O Si O O O Si O O Si O Si O O Si O O O Si O Si O O O O O Si O Si O Hf O Hf O O O O O O O O O Hf Hf Hf Hf O O O O O O O Hf Hf Hf O O O O O Hf Hf O O O O Hf O Hf O O O Hf O Hf Hf O Hf O O Hf O O O O Hf Hf Hf O Hf O O O O O Hf O Hf O O O Ca O Ca O Sc O Ca O Ca O O Ca O Ca O Sc O", "tags": "11010011101110000100101101000010011000100000001101111100010111110011101111111111112121212122211211222122222122221212212212121221212111212111122211111111111111111", "positions_angstrom": [[7.952, 1.544, 15.537], [5.702, 7.513, 9.336], [6.332, 1.3, 5.016], [2.042, 5.173, 9.595], [5.314, 8.679, 8.224], [4.929, 1.329, 5.87], [10.806, 4.493, 16.222], [7.561, 2.713, 9.786], [9.991, 8.406, 14.153], [9.841, 3.925, 6.744], [4.735, 4.287, 10.895], [4.506, 6.998, 13.882], [1.075, 3.403, 11.304], [1.359, 10.039, 5.263], [8.41, 9.022, 7.21], [3.289, 8.158, 5.443], [5.456, 6.79, 6.24], [7.747, 2.945, 11.393], [3.045, 9.826, 7.456], [9.927, 9.384, 6.781], [5.9, 4.072, 13.323], [8.284, 3.799, 7.205], [3.059, 2.697, 9.64], [10.226, 9.958, 10.265], [10.483, 0.13, 5.908], [5.544, 5.07, 12.053], [7.74, 1.018, 5.791], [6.879, 6.454, 6.934], [4.402, 2.863, 5.95], [0.426, 1.409, 6.778], [8.384, 1.355, 9.366], [3.821, 6.833, 6.222], [3.861, 0.31, 5.18], [7.541, 1.631, 17.112], [5.591, 8.148, 13.918], [8.003, 7.577, 6.605], [0.567, 2.962, 7.17], [3.082, 6.84, 7.701], [1.688, 3.575, 9.793], [7.867, 2.301, 6.777], [8.279, 9.181, 8.802], [9.19, 0.723, 5.037], [6.716, 6.516, 8.553], [3.444, 5.372, 5.596], [4.472, 10.071, 8.229], [1.948, 3.514, 6.595], [10.171, 8.945, 19.032], [4.252, 10.479, 9.764], [2.856, 9.693, 5.826], [4.795, 2.827, 16.043], [5.944, 2.493, 9.494], [3.383, 5.782, 8.867], [6.335, 8.037, 10.679], [3.752, 1.571, 16.253], [8.104, 3.951, 8.797], [0.556, 2.949, 8.788], [3.469, 4.04, 6.546], [2.689, 10.24, 11.901], [7.447, 10.14, 6.572], [4.519, 6.207, 12.488], [4.564, 2.81, 10.302], [5.319, 10.147, 12.276], [10.939, 4.322, 12.524], [1.403, 1.369, 13.846], [3.98, 4.497, 8.051], [5.157, 0.792, 7.404], [4.387, 6.63, 9.777], [4.439, 1.81, 11.583], [4.111, 10.673, 11.38], [7.414, 4.981, 6.509], [8.684, 10.342, 9.95], [7.92, 10.212, 11.384], [8.371, 8.15, 18.538], [8.456, 8.328, 13.659], [8.473, 2.902, 18.424], [9.915, 3.326, 13.36], [10.278, 1.562, 18.297], [2.678, 5.117, 16.444], [1.536, 4.608, 13.694], [2.147, 2.115, 16.512], [6.825, 3.573, 19.164], [10.302, 6.876, 14.852], [3.151, 10.48, 22.695], [2.68, 6.345, 18.674], [3.149, 3.796, 21.17], [8.091, 4.407, 12.946], [6.648, 9.045, 21.175], [1.472, 8.114, 18.356], [4.899, 7.641, 20.689], [6.644, 9.106, 19.088], [10.151, 10.476, 22.7], [8.399, 10.163, 20.882], [3.148, 2.42, 22.642], [2.22, 7.678, 16.498], [4.056, 1.054, 17.861], [4.901, 1.13, 22.267], [4.867, 9.7, 18.37], [6.168, 4.358, 15.583], [3.15, 7.67, 22.645], [1.4, 10.163, 20.879], [1.402, 7.642, 20.688], [7.808, 6.976, 17.08], [1.399, 4.913, 20.877], [6.649, 3.797, 21.17], [8.4, 1.129, 22.268], [3.147, 5.228, 22.696], [8.398, 7.643, 20.689], [10.516, 9.412, 15.3], [4.898, 2.392, 20.686], [8.4, 6.38, 22.268], [1.402, 2.391, 20.684], [10.15, 3.796, 21.169], [8.399, 9.523, 17.17], [6.651, 5.224, 22.699], [10.16, 4.014, 18.998], [4.899, 6.38, 22.27], [8.401, 2.392, 20.685], [4.087, 6.494, 17.17], [1.4, 6.379, 22.267], [10.15, 7.667, 22.642], [9.114, 5.734, 16.276], [4.9, 4.914, 20.881], [3.24, 8.979, 19.096], [10.15, 9.046, 21.174], [1.495, 10.18, 17.747], [4.903, 10.166, 20.878], [10.15, 2.416, 22.638], [7.478, 2.843, 14.633], [3.151, 9.046, 21.172], [1.67, 1.508, 18.633], [1.4, 1.13, 22.266], [9.908, 5.472, 12.05], [1.326, 4.891, 18.111], [4.844, 5.987, 15.134], [6.649, 10.474, 22.704], [5.01, 8.342, 17.014], [10.15, 5.226, 22.697], [2.634, 3.45, 18.869], [0.709, 2.68, 14.986], [10.509, 6.592, 17.844], [1.712, 6.206, 15.102], [6.651, 2.414, 22.637], [8.4, 4.914, 20.88], [6.647, 7.665, 22.644], [2.337, 9.732, 14.2], [8.029, 4.192, 16.886], [6.981, 8.709, 15.58], [9.623, 1.597, 15.62], [10.086, 10.434, 16.976], [2.938, 7.396, 14.026], [6.41, 1.523, 12.934], [5.438, 5.111, 17.366], [4.869, 3.206, 18.422], [10.959, 8.665, 12.882], [7.834, 5.46, 14.667], [0.747, 0.728, 11.796], [7.33, 10.815, 14.721], [9.898, 7.862, 11.175], [3.92, 10.869, 15.273], [6.79, 8.825, 12.363], [7.041, 5.597, 11.726]]}, "run_times": ["melt and quench of 2 cells with the learned potential PET-MAD, 64 runs (161 atoms): 2,062 to 7,058 s each on 4 vCPUs (AMD EPYC, Intel Xeon).", "r²SCAN relaxation, 128 runs (161 atoms): 92 to 856 s each on 16 vCPUs (AMD EPYC, Intel Xeon).", "HSE06 single point, 4 runs (161 atoms): 427 to 442 s each on 16 vCPUs (AMD EPYC)."]}